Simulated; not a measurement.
{"formula": "Sr2FeAlO5", "space_group": "Cmc2_1", "property": "orbital make-up of the electronic states", "method": {"name": "r²SCAN+U (U = 2.5 eV on Fe), with Löwdin's projections of the states", "program": "our DFT code", "known_error": "In our tests on eleven compounds of Cr to Ni, VASP's U, which acts on other orbitals than our DFT code's, gave the d states 1 to 9 points more of the valence edge, in one made the lowest empty state another band's, and moved the d states' centre up by up to 0.4 eV and the anion's p down by up to 0.6 in the five where those were compared, while another choice of orbitals often changes a share by 10 to 60% of itself."}, "notes": ["Our DFT code projects the states on free atoms' orbitals, made orthogonal by Löwdin's method, and our own script averages over energy, so counts and shares are approximate.", "A shell's centre is the mean energy of the middle 80% of its filled states, over all its element's atoms, and its marks are the means around their 10% and 90% points. Its count includes its share of the bonds, so a formally empty shell has one too.", "What a shell has below the lowest energy that is counted, as in the 2s bands of N, O and F, is left out, so its count can be short.", "Energies are from the valence-band top, and states are counted down to −12 eV. A shell may have gaps between its marks, so its centre is a mean and needn't be a level. Weight in a distant band can pull a mark far out, and the centre too.", "The U lowers the filled states of the shell that it acts on and raises the empty ones, so these figures depend on its size.", "The shares of the highest filled and the lowest empty state are means over any states that are degenerate with them. Those within 0.3 eV can differ, since a flatter band nearby can outweigh that state.", "The rest of the states lies in shells that aren't named, such as most elements' outer s, or in no orbital, as between the atoms. Most metals' empty p shells aren't projected on, so their neighbours' counts and shares take in part of that weight.", "The empty d shell of Sr is projected on for the shares, and not for the counts.", "The d shell of Sr is wide enough to take in part of the neighbours' states, so its weight in the filled states can be too high.", "The remaining notes are on the crystal's structure and ground state.", "In our tests on oxides, the gap in r²SCAN with a U missed measured ones by 0.5 eV on average, and was about as often too wide as too narrow.", "r²SCAN+U can choose the wrong magnetic order, or give one to a crystal that really has none."], "structure": {"cell": {"a": 3.205, "b": 14.14, "c": 10.3}, "sites": [["Sr", "4a", 0, 0.1095, 0], ["Sr", "4a", 0, 0.1336, 0.3684], ["Fe", "4a", 0, 0.2176, 0.6547], ["Al", "4a", 0, 0.4416, 0.2344], ["O", "4a", 0, 0.0488, 0.6555], ["O", "4a", 0, 0.2893, 0.0326], ["O", "4a", 0, 0.3191, 0.2858], ["O", "4a", 0, 0.3487, 0.6774], ["O", "4a", 0, 0.4994, 0.3838]], "relaxed_in": "r²SCAN+U (U = 2.5 eV on Fe)", "starting_structure": "a calculated one from the Alexandria database"}, "values": {"filled_shells": {"Fe 3d": {"electrons_per_atom": 5.7, "centre_eV": -5.39, "lower_mark_eV": -6.2, "upper_mark_eV": -1.5}, "Al 3p": {"electrons_per_atom": 0.7, "centre_eV": -3.62, "lower_mark_eV": -5.2, "upper_mark_eV": -1.9}, "O 2p": {"electrons_per_atom": 5.2, "centre_eV": -2.16, "lower_mark_eV": -4.4, "upper_mark_eV": -0.7}}, "shares_within_0.3_eV_of_the_valence_band_top_percent": {"O 2p": 80, "Fe 3d": 14, "Sr 4d": 3, "the rest": 3}, "shares_within_0.3_eV_of_the_conduction_band_bottom_percent": {"Fe 3d": 87, "O 2p": 9, "Sr 4d": 2, "the rest": 2}, "shares_of_the_highest_filled_state_percent": {"O 2p": 83, "Fe 3d": 12, "Sr 4d": 2, "the rest": 2}, "shares_of_the_lowest_empty_state_percent": {"Fe 3d": 85, "Sr 4d": 6, "O 2p": 5, "the rest": 3}}, "ground_state": {"method": "r²SCAN+U", "program": "our DFT code", "energy_above_hull_meV_per_atom": 90, "magnetic_order": "antiferromagnetic"}, "run_times": {"this_property": ["Our DFT code, r²SCAN+U single point with density of states, 2 runs (36 atoms, 48 k-points, 432-point k-mesh for the density of states, spin-polarised): 7.8 to 13 min each on 16 vCPUs (AMD EPYC).", "Of these, the runs added for the analysis of the shells (methods run: r²SCAN+U) used 3.5 vCPU-hours.", "Of these, the runs added for the analysis of the band edges (methods run: r²SCAN+U) used 2.1 vCPU-hours.", "A calculation may also rest on runs that weren't added for it."]}}